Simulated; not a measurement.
{"formula": "Na4GaCl5", "space_group": "C2/m", "property": "band gap", "method": {"name": "HSE06, without phonons or spin–orbit coupling, but for the values that name the coupling", "program": "dft"}, "notes": ["HSE06's band edges were sought on its k-mesh, at points where the ground state's bands lie at or near their edges, and where its own levels pointed to a narrower gap. So a place that symmetry doesn't fix is usually taken from those bands, and is only rough.", "Coordinates of k are in the reciprocal axes of the conventional cell."], "values": {"band_gap_eV": 4.59, "gap_type": "indirect", "valence_top_at": "near k = (0.06, 0.22, 0.48)", "conduction_bottom_at": "zone-boundary point k = (0.5, 0.5, −0.5)", "least_direct_gap_eV": 4.82, "least_direct_gap_at": "zone-boundary point k = (0.5, 0.5, −0.5)", "band_gap_with_spin_orbit_eV": 4.58}, "structure": {"cell": {"a": 13.43, "b": 4.008, "c": 9.946, "beta": 119.77}, "sites": [["Na", "4i", 0.2034, 0, 0.7949], ["Na", "4i", 0.404, 0, 0.6013], ["Ga", "2a", 0, 0, 0], ["Cl", "2c", 0, 0, 0.5], ["Cl", "4i", 0.204, 0, 0.3115], ["Cl", "4i", 0.3914, 0, 0.1091]], "relaxed_in": "r²SCAN", "starting_structure": "a calculated one from the Alexandria database"}, "ground_state": {"method": "r²SCAN", "program": "dft", "energy_above_hull_meV_per_atom": 68, "band_gap_eV": 4.02, "magnetic_order": "none"}, "notes_on_the_results": {"notes": ["The gap with spin–orbit coupling is HSE06's, less the 0.01 eV that the coupling takes from the gap in r²SCAN on this structure."], "on_the_method": {"known_error": "In our tests on ten ionic halides to which it gave 4 to 6 eV, HSE06 was 1.1 to 2.6 eV narrower than the measured band gap."}}, "run_times": {"this_property": ["HSE06 single point with band energies (10 atoms, 24 k-points, bands at 2 k-points): 13 s on 16 vCPUs (Intel Xeon).", "r²SCAN+SOC single point with band energies (10 atoms, 48 k-points, with a search for the band edges over many further k-points): 9 s on 16 vCPUs (Intel Xeon).", "Together these used 5.9 vCPU-minutes.", "Of these, the runs added for a study of the band edges with spin–orbit coupling (methods run: r²SCAN+SOC) used 2.4 vCPU-minutes.", "A calculation may also rest on runs that weren't added for it."]}}